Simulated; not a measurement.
{"formula": "Sr5BiP2", "space_group": "I4/mcm", "property": "band gap and magnetic moments under pressure", "method": {"name": "r²SCAN+rVV10, from cells of slightly less and more volume with the shape and atoms relaxed, at 0 K", "program": "dft", "known_error": "In our tests of r²SCAN on nine mostly stiff crystals without moments, the gap's dE/d ln V was on average 1.0 eV from the measured one and its dE/dP 7 meV per GPa, though a soft crystal's error per GPa can be many times that, and those tests say nothing of a magnet's slopes."}, "notes": ["The slopes leave out spin–orbit coupling, which can change them.", "The remaining notes are on the crystal's structure and ground state.", "Without spin–orbit coupling, the gap in r²SCAN+rVV10 of a compound of Pb, Bi or Po can be far wider than the real one, as it is in PbTe and Bi₂Te₃.", "r²SCAN+rVV10 can choose the wrong magnetic order, or give one to a crystal that really has none."], "caution": "Some of these results are doubtful; see the notes after them.", "structure": {"cell": {"a": 8.441, "c": 14.587}, "sites": [["Sr", "4c", 0, 0, 0], ["Sr", "16l", 0.1507, 0.6507, 0.1312], ["Bi", "4a", 0, 0, 0.25], ["P", "8h", 0.3421, 0.8421, 0]], "relaxed_in": "r²SCAN+rVV10", "starting_structure": "a guess, made by putting other elements into another crystal's structure, and relaxing or resizing it with learned potentials"}, "values": {"gap_slope_with_pressure_meV_per_GPa": 60.0, "gap_slope_with_log_volume_eV": -2.18, "least_direct_gap_slope_with_log_volume_eV": 0.19, "log_moment_slope_with_log_volume": -0.01, "hydrostatic_bulk_modulus_GPa": 36.4}, "ground_state": {"method": "r²SCAN+rVV10", "program": "dft", "energy_above_hull_meV_per_atom": 0, "band_gap_eV": 0.16, "band_gap_with_spin_orbit_eV": 0.14, "magnetic_order": "ferromagnetic", "kind_of_order_is_decided_in_this_method": false}, "notes_on_the_results": {"notes": ["With 1% less and more volume (steps of 0.01 in ln V), and the shape and atoms relaxed, in the same magnetic order, the pressure changes by +0.37 and −0.36 GPa, which is a bulk modulus of 36.4 GPa. Each 1% of volume changes a by 0.30% and c by 0.40%.", "The r²SCAN+rVV10 gap changes by +22 meV when squeezed and by −22 meV when stretched, so dE/d ln V is −2.18 eV and dE/dP is 60.0 meV per GPa.", "The least direct gap changes by −3 meV when squeezed and by +1 meV when stretched, so its dE/d ln V is 0.19 eV and its dE/dP is −5.3 meV per GPa. The two sides differ, so that slope is rough.", "The integral of the spin density's size, which is 0.13 μB per atom, changes by +0.01% when squeezed and by −0.01% when stretched, so d ln m/d ln V is −0.01. The net moment doesn't change.", "A slope of under 1 eV in the volume is within the method's error, so even its sign is unsure.", "The remaining notes are on the crystal's structure and ground state.", "The magnetic order is undecided, since a rougher run with opposed spins, which are slight within the atomic spheres, ended near or below parallel spins and wasn't followed up."]}, "run_times": {"this_property": ["r²SCAN+rVV10 relaxation in a fixed cell, 5 runs (16 atoms, 75 k-points, spin-polarised): from 16 s (1 step) to 32 s (3 steps) on 16 vCPUs (Intel Xeon), summing to 2.1 min.", "r²SCAN+rVV10 single point with band energies, 3 runs (16 atoms, 75 k-points, bands at 51 k-points, spin-polarised): 29 to 35 s each on 16 vCPUs (Intel Xeon), summing to 98 s.", "Together these used 60 vCPU-minutes."]}}